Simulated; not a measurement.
{"formula": "Y6AlSe3S2", "space_group": "C2/m", "property": "optical response and colour of a metal", "method": {"name": "r²SCAN", "program": "dft", "known_error": "In our tests on 21 metals, its reflectance near 633 nm missed the measured one by 4 percentage points in the median, but by 19 to 28 in copper, TiN and AuAl₂, and in an earlier test by 38 in VN."}, "notes": ["The spectrum is that of independent particles, without local fields or spin–orbit coupling. The free electrons' damping isn't calculated, but taken as 0.1 eV. The transitions between bands are smeared by 0.1 eV, and their lifetimes, which would smooth peaks and dips, are left out.", "A reflectance is a flat surface's at normal incidence, and the colour is that of its mirror reflection in daylight. They and ε are means over polarisations. The film is free-standing and has that mean ε, and the sunlight is AM1.5G. The sphere is far smaller than the wavelength, and a value for a range is a mean over photon energy.", "The lowest plasmon is taken as the first energy at which ε₁ rises through zero with an ε₂ under 2, or under 5 if that zero is sharp. The strongest peak of energy loss can lie far higher. Over 8 eV ε₁ often grazes zero, so the plasmon can be many eV wide, and another zero could have counted. Its energy hasn't been tested against measurement."], "values": {"unscreened_plasma_energy_of_free_electrons_eV": 3.54, "least_unscreened_plasma_energy_over_polarisations_eV": 2.77, "polarisation_of_plasmon_and_onset": "in the direction in which the crystal conducts best", "lowest_plasmon_eV": 16.78, "interband_onset_eV": null, "reflectance_percent": {"450 nm": 29, "550 nm": 36, "633 nm": 45, "650 nm": 46}, "permittivity_at_633_nm": {"ε1": -2.1, "ε2": 7.1}, "interband_ε2": {"0.5 eV": 42, "0.75 eV": 23, "1 eV": 15, "1.25 eV": 13, "1.5 eV": 11, "2 eV": 6.7, "3 eV": 5.2, "5 eV": 5.9}, "plasmonic_quality_−ε1/ε2_at_633_nm": 0.3, "colour_CIELAB": {"L*": 67, "a*": 4, "b*": 11, "C*": 11}, "sunlight_absorbed_by_an_opaque_piece_percent": 49, "daylight_through_a_10_nm_film_percent": 54, "width_of_hyperbolic_range_eV": 0.0, "absorption_of_a_small_sphere_in_water_um2_per_um3": {"400 to 700 nm": 31, "700 to 1350 nm": 11}, "mean_interband_ε2_from_800_to_2500_nm": 19}, "structure": {"cell": {"a": 17.838, "b": 3.969, "c": 8.264, "beta": 104.25}, "sites": [["Y", "4i", 0.1642, 0, 0.0934], ["Y", "4i", 0.1707, 0, 0.5713], ["Y", "4i", 0.4966, 0, 0.7488], ["Al", "2a", 0, 0, 0], ["Se", "2c", 0, 0, 0.5], ["Se", "4i", 0.3315, 0, 0.1711], ["S", "4i", 0.3306, 0, 0.663]], "relaxed_in": "r²SCAN", "starting_structure": "a calculated one from the Alexandria database"}, "ground_state": {"method": "r²SCAN", "program": "dft", "energy_above_hull_meV_per_atom": 46, "magnetic_order": "none"}, "notes_on_the_results": {"notes": ["The free electrons' plasma energy is 3.54 eV (4.0 along b, 3.8 at 38° from a and 2.8 at 24° from c). The plasmon is given for light polarised in the direction in which the crystal conducts best. That polarisation's ε₁ first rises through zero at 2.51 eV, but with an ε₂ of 4.3 that is too damped to count as a plasmon. With such a loss a zero counts only if its width is under a fifth of its energy, and this one's width is 1.50 eV. The lowest zero that is sharp, or has little loss, is the plasmon at 16.78 eV.", "For light polarised in the direction in which the crystal conducts best, the ε₂ of the transitions between bands is already over 1 at 0.3 eV, the lowest energy that is looked at, so no onset is given. A clear window, in which it stays under 1 just above the plasmon, is looked for only where the plasmon lies under 5 eV.", "At 633 nm, depending on the polarisation, the reflectance runs from 40 to 49%, a contrast of 10 points by the unrounded values.", "Between 0.5 and 5 eV, a small sphere of it in water absorbs with its most prominent peak at 3.12 eV, where its cross-section for each volume is 38 μm² per μm³ and ε is 0.55 + 4.3i for the polarisation that absorbs most. The sphere's plasmon needs ε₁ near −3.5 and a small ε₂.", "From 7.20 eV to 7.76 eV, ε₁ is negative for one polarisation and positive for another, and that is the widest of several such stretches. But to count as hyperbolic it has to be larger in size than ε₂ in both, and no such range is 0.05 eV wide. Within that stretch it comes nearest at 7.45 eV, where ε is −0.23 + 5.7i along b and 0.25 + 6.1i at 28° from a."]}, "run_times": {"this_property": ["r²SCAN single point with independent-particle optics (12 atoms, 240 k-points, 120-point k-mesh for the optics, 175 bands, k·p interpolation between the k-points): 55 s on 16 vCPUs (AMD EPYC)."]}}